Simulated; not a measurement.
{"property": "XPS core-level shifts at a defect", "host": "zinc-blende CdTe", "formula": "CdTe", "space_group": "F-43m", "defect": "Na on a site of Cd", "symbol": "Na_Cd(-1)", "charge": -1, "series": ["Core-level shifts of the host's atoms around a guest on a site of Cd in zinc-blende CdTe"], "method": "Every value is calculated by DFT, and not measured, in the plane-wave PAW program VASP 6.6.1. The cell has 216 sites, on a lattice from r²SCAN in our DFT code, with one mean-value k-point, a cutoff of 320 eV, a finer grid for the density than usual and the PAW files Cd, Na_pv and Te_GW. The start is the lowest state of this charge in an earlier search of many sites, shapes and spins, in r²SCAN and HSE06. Its relaxation is in the meta-GGA r²SCAN, as a closed shell. That state's bonds, charges and core levels are used to choose at most three atoms, within 5.5 Å of the defect. On that structure, r²SCAN, the screened hybrid HSE06 and the GGA PBEsol give each one's binding energy as the difference of two total energies (ΔSCF), without and with a whole core hole. Its electron leaves the cell, the valence electrons relax, and the atoms and the other core electrons are held. The hole has no spin, and there is no spin–orbit coupling. Such an energy holds a constant of the PAW file, so only its shift is given, from a reference in the same supercell. Our own code aligns each cell with the perfect one by its far atoms' core levels, and takes out the potential of a charged defect's images, as Kumagai and Oba's point charges (Phys. Rev. B 89, 195205) in the crystal's calculated static permittivity. Bader charges are from critic2, with the smooth valence density summed in the whole density's basins, so they can differ from all-electron ones. The warm-ups start from neutral atoms' density, which in a charged cell draws a harmless warning from VASP's mixer (BRMIX).", "definitions": "A positive shift is to a higher binding energy. It's that between two peaks of one sample, with one Fermi level, in the limit of few defects. A defect that moves the Fermi level also moves all the peaks together, which isn't counted. A charged defect's own potential is counted, with no screening by free carriers or by a nearby defect of the other sign. The initial-state part is from the Kohn–Sham core level in the ground state, and the screening part is the rest, which is negative where the electrons screen the hole better than at the reference. The final state is the one that an SCF with a closed shell reached, and there are no satellites, widths or intensities. Few atoms lie beside a dilute defect, so a shift doesn't show that its peak could be seen. A small v is a vacancy.", "lab_check": "This method missed its lab check, whose mark was a mean miss of 25%. On 36 shifts of a host's atom with one or two known bonds changed, r²SCAN's mean miss was 0.63 eV, or 56% of the measured shifts' mean size (59% in HSE06 and 52% in PBEsol). Of the 34 that were measured at 0.3 eV or more, it gave 33 the right sign and 1 almost no shift, but it gave the smaller shift of Si–H in silicon the wrong sign. All are lines of O, C, Si, Ge or As, so no metal's line was checked, and none was measured at a lone defect in a bulk crystal. They are of the same bond at a surface, at an interface or in a film, where its strain, screening and charge differ. Our shift was too large in 13 of the 14 where our defect was charged (mostly O–H), and too small in 15 of the 22 where it was neutral. On 6 shifts between two forms of a guest, mostly in heavily doped or implanted samples, r²SCAN's mean miss was 2.55 eV (89%), with every sign right. Most of that miss is from two shifts in SiO₂ between forms of opposite charge, which it made about 2.5 times too large.", "known_error": "In our tests in r²SCAN, a cell about twice as large moved 35 shifts at 16 charged defects by a mean 0.02 eV (1.5% of their mean size) and at most 0.08, and 12 shifts at 6 neutral ones by a mean 0.04 eV (6%) and at most 0.15, at a deep defect in silicon. A cutoff of 600 eV with harder PAW files for the light elements moved 20 shifts by a mean 0.01 eV (0.7%). Like atoms' core levels in the perfect cells differ by up to 0.04 eV, and mostly by under 0.01, so a shift of under 0.1 eV means little. Searching 61 defects again, with three times the random moves, found a lower state at 7 of their 183 stable charges (4%).", "notes": ["Na's own line isn't given, as this defect is the reference for Na's other forms in this crystal."], "lines": [{"line": "Te 3d", "atom": "Te3", "which": "the Te whose bonds the defect changes most, or one of several such, which is on or near a site of its own, 2.9 Å from the nearest part of the defect", "neighbours_in_r²SCAN": "3 Cd at 2.79 Å and 1 Na at 2.95 Å", "Bader_charge_in_r²SCAN_e": -0.72, "against": "the line of Te in the perfect crystal", "shift_eV": {"r²SCAN": -0.64, "HSE06": -0.65, "PBEsol": -0.61}, "agreement_between_methods": "The three methods agree on the sign. They span 0.04 eV, or 6% of their mean size.", "parts_in_r²SCAN_eV": {"initial_state": -0.74, "screening": 0.1}, "alignment_and_images_included_in_r²SCAN_eV": -0.19, "reference_sites_in_r²SCAN": [{"neighbours": "4 Cd at 2.84 Å", "Bader_charge_e": -0.61}]}, {"line": "Cd 3d", "atom": "Cd16", "which": "of the Cd at and around the defect, the one with the largest initial-state shift, which is on or near a site of its own, 4.7 Å from the nearest part of the defect", "neighbours_in_r²SCAN": "4 Te at 2.79 to 2.86 Å", "Bader_charge_in_r²SCAN_e": 0.6, "against": "the line of Cd in the perfect crystal", "shift_eV": {"r²SCAN": -0.3, "HSE06": -0.31, "PBEsol": -0.28}, "agreement_between_methods": "The three methods agree on the sign. They span 0.03 eV, or 10% of their mean size.", "parts_in_r²SCAN_eV": {"initial_state": -0.31, "screening": 0.01}, "alignment_and_images_included_in_r²SCAN_eV": -0.18, "reference_sites_in_r²SCAN": [{"neighbours": "4 Te at 2.84 Å", "Bader_charge_e": 0.61}]}], "structure_in_r²SCAN": {"shape": "One Na lies on a 4-fold site of Cd, with 4 Te at 2.95 to 2.96 Å.", "largest_force_eV_per_Å": 0.03, "triplet_above_the_closed_shell_at_this_structure_and_k_point_eV": 1.66, "nearest_and_most_shifted_atoms": {"columns": "atom, x, y and z (Å from the defect's middle), Bader charge (e), and initial-state shift (eV; Cd 3d and Te 3d) from its own site in the perfect crystal, or for one of the defect's own atoms from its reference", "rows": ["Na1 0.000 0.000 0.000 +0.81 –", "Te2 -1.713 -1.700 1.688 -0.72 -0.74", "Te3 1.699 1.713 1.690 -0.72 -0.74", "Te4 1.695 -1.696 -1.718 -0.72 -0.73", "Te5 -1.707 1.704 -1.712 -0.72 -0.73", "Cd6 3.282 0.048 3.273 +0.60 -0.31", "Cd7 -0.051 -3.283 3.272 +0.60 -0.31", "Cd8 3.281 -3.283 -0.061 +0.60 -0.31", "Cd9 0.035 3.295 3.273 +0.60 -0.31", "Cd10 -3.296 -0.037 3.272 +0.60 -0.31", "Cd11 3.283 3.296 0.026 +0.60 -0.31", "Cd12 -3.298 -3.283 0.025 +0.60 -0.31", "Cd13 0.037 -3.283 -3.303 +0.60 -0.31", "Cd14 3.282 -0.038 -3.304 +0.60 -0.31", "Cd15 -3.296 3.294 -0.059 +0.60 -0.31", "Cd16 -0.053 3.292 -3.301 +0.60 -0.31", "Cd17 -3.295 0.050 -3.301 +0.60 -0.31"]}, "primitive_cell_Å": ["3.2787 -3.2787 0.0000", "-3.2787 0.0000 -3.2787", "3.2787 3.2787 0.0000"], "supercell_matrix": [[-3, -6, -3], [-3, 0, 3], [-3, 0, -3]], "nearest_image_Å": 19.7}, "run_times": ["r²SCAN relaxation in VASP, with core levels and a triplet's single point (216 atoms): 4,676 s on 16 vCPUs (Intel Xeon).", "r²SCAN relaxation of the perfect cell in VASP, with core levels (216 atoms): 1,963 s on 16 vCPUs (AMD EPYC).", "r²SCAN single point in VASP, and its Bader charges in critic2, 2 runs (216 atoms): 1,507 to 2,057 s each on 16 vCPUs (AMD EPYC, Intel Xeon).", "r²SCAN single points without a core hole and with each, in VASP, from a semilocal warm-up, 3 runs (216 atoms): 2,574 to 3,048 s each on 16 vCPUs (AMD EPYC, Intel Xeon).", "HSE06 single point without a core hole, in VASP, from a semilocal warm-up, 2 runs (216 atoms): 5,219 to 5,600 s each on 16 vCPUs (AMD EPYC, Intel Xeon).", "HSE06 single point with a core hole, in VASP, from a semilocal warm-up, 4 runs (216 atoms): 6,237 to 10,576 s each on 16 vCPUs (AMD EPYC).", "PBEsol single points without a core hole and with each, in VASP, from a semilocal warm-up, 3 runs (216 atoms): 1,338 to 1,847 s each on 16 vCPUs (AMD EPYC, Intel Xeon).", "PBEsol single point without a core hole, in VASP, from a semilocal warm-up (216 atoms): 635 s on 16 vCPUs (Intel Xeon)."]}